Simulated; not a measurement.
{"formula": "Y5In", "space_group": "Cm", "property": "plasma frequency and Fermi velocity", "method": {"name": "r²SCAN", "program": "The DFT code and BoltzTraP2 26.3.1", "known_error": "In our tests on 28 metals, its plasma frequencies missed the measured ones by 13% in the median and were mostly too high, most of all in the magnets Fe and FeSn, at 1.7 and 2.6 times the measured."}, "notes": ["BoltzTraP2 interpolated the bands from 427 irreducible k-points. The sums over the Fermi surface are at 300 K, without spin–orbit coupling. The plasma frequency is Drude's, unscreened. All electrons are taken to have one mean free path λ, which isn't calculated. Correlations that make electrons heavier are left out.", "These are the figures of the magnetic order that is given, and can change much with that order.", "The remaining notes are on the crystal's structure and ground state.", "r²SCAN can give a metal moments that are too large, or that the real one lacks, and can choose the wrong order."], "structure": {"cell": {"a": 12.812, "b": 3.656, "c": 8.32, "beta": 107.03}, "sites": [["Y", "2a", 0, 0, 0], ["Y", "2a", 0.0168, 0, 0.6051], ["Y", "2a", 0.2992, 0, 0.6957], ["Y", "2a", 0.3472, 0, 0.2382], ["Y", "2a", 0.6357, 0, 0.344], ["In", "2a", 0.6952, 0, 0.9322]], "relaxed_in": "r²SCAN", "starting_structure": "a calculated one from the Alexandria database"}, "values": {"plasma_frequency_eV": 1.31, "rms_fermi_velocity_1e5_m_per_s": 1.99, "resistivity_times_mean_free_path_1e-16_ohm_m2": 65.6, "lowest_plasma_frequency_eV": 0.78, "highest_plasma_frequency_eV": 1.85, "resistivity_times_mean_free_path_along_best_axis_1e-16_ohm_m2": 37.5, "resistivity_times_mean_free_path_along_worst_axis_1e-16_ohm_m2": 137}, "ground_state": {"method": "r²SCAN", "program": "dft", "energy_above_hull_meV_per_atom": 64, "magnetic_order": "antiferromagnetic"}, "notes_on_the_results": {"notes": ["The plasma frequency is 1.85 eV along b, 1.04 at 6° from [101] and 0.78 at 19° from [10−1], with a root mean square of 1.31. On their own k-mesh, these sums have 0.51 states per eV and atom at the Fermi level.", "The resistivity times λ is 37.5 × 10⁻¹⁶ Ω m² along b, 85.4 along [101] and 137 at 21° from c, with a harmonic mean of 65.6."]}, "run_times": {"this_property": ["r²SCAN single point with band energies, 5 runs (12 atoms, 240 k-points, spin-polarised): from 1.8 min (bands at 64 k-points) to 3.7 min (bands at 320 k-points) on 16 vCPUs (Intel Xeon), summing to 12 min.", "BoltzTraP2, band interpolation and Boltzmann transport, 3 runs (12 atoms, 20 bands): from 5 s (64 irreducible k-points) to 7 s (427 irreducible k-points) on 4 vCPUs (AMD EPYC), summing to 18 s.", "Together these used 3.3 vCPU-hours."]}}